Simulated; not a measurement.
{"property": "how strain changes a hop's barrier", "host": "wurtzite AlN", "formula": "AlN", "defect": "an interstitial Mo", "symbol": "Mo_i", "method": "Plane-wave PAW DFT, in a supercell of 160 sites with one k-point away from Γ, Gaussian smearing of 0.01 eV and no symmetry, at 0 K and without vibrations, dispersion or spin–orbit coupling. The starts are the lowest form and the highest saddle of the lowest path for long-range travel that a search with elastic bands had found in r²SCAN, without strain and with an older build. r²SCAN relaxed the atoms to 0.005 eV/Å without strain, and to 0.01 at each strain of the series. The saddle, to twice those forces, came from a minimum-mode search that tested its curvature and order once but not its ends, and was mostly followed by relaxations across that mode and our own Newton steps along it. HSE06 and PBEsol each moved the atoms again, without strain. Each method has its own lattice and elastic constants, and its cutoff's middle is 570 eV in r²SCAN, 510 eV in HSE06 and 510 eV in PBEsol. Each relaxed cell was searched for lower electronic states, with an open shell's net spin held. A strained one starts from the unstrained structure and magnetic order, so another form may come lower under strain. Dipoles come from the stress less the perfect supercell's, averaged over the defect's own symmetry. Charged formation energies have Kumagai and Oba's correction, with r²SCAN's static permittivity and its slope in the strain. Their dipoles take the band edge's own slope, in place of the program's estimated offset. A barrier is a plain difference of energies.", "known_error": "This kind missed its check against measurements. The main methods missed five measured migration volumes, all small, by 93% of their mean size on average. Only one was in a host with a gap, germanium, where r²SCAN has the right sign but over twice the size. No saddle's anisotropy was checked. A migration volume can depend on the supercell's size, mostly in oxides and Ge. In r²SCAN a larger supercell changed 13 of 77 migration volumes by over 10% and 0.5 Å³, with a median of 19% among those. Ten of them were among the 32 in oxides, and two among the five in Ge.", "definitions": "Strain and stress are positive in tension. The conventional cell's a lies along x and its b in the plane of x and y, and tensors are listed as xx, yy, zz, yz, xz and xy. The elastic dipole is minus the formation energy's slope in the strain, with the atoms' chemical potentials fixed. The relaxation volume is that energy's slope in the pressure, where 1 Å³ is 6.24 meV/GPa. It's the crystal's change of volume at a fixed number of sites. An atom's listed neighbours are only its nearest, and may leave out bonds that are over about a tenth longer. A charged defect's values depend on where its electrons go, and have the Fermi level tied to the valence band's top unless they name the conduction band. Where a strain splits either edge, dipoles and slopes take its mean. The barrier is the saddle's energy over the lowest form's, which needn't lie beside it, and leaves out the defect's formation. The migration dipole is the saddle's less the mean over the lowest form's orientations, and a positive migration volume means that pressure raises the barrier. Under biaxial strain the crystal is a film on the named plane with a free face, and under uniaxial stress a bar along the named direction with free sides, both by linear elasticity. Slopes are for the printed orientation under each equivalent plane or direction. The series takes at each sign the one that lowers the energy most, as if the defect could turn, and does so for the form and the saddle separately, so it gives the easiest copy of this hop, which needn't be enough for long-range travel. The barrier's slopes hold only while a strain splits the lowest form's orientations by less than kT.", "notes": ["This charge needn't be the stable one at a given Fermi level.", "Without strain, one such path runs only within one plane, or any equivalent one, and the search found none as low that spreads further.", "All the methods share a supercell and k-point that needn't have the host's symmetry. Where an unpaired electron has nearly equal orbitals to choose from, that can pick one or turn the dipole."], "host_crystal": {"space_group": "P6_3mc", "a_b_c_Å": {"r²SCAN": [3.107, 3.107, 4.979], "HSE06": [3.105, 3.105, 4.968], "PBEsol": [3.113, 3.113, 4.982]}, "volume_per_atom_Å3": {"r²SCAN": 10.41, "HSE06": 10.37, "PBEsol": 10.45}, "bulk_modulus_GPa": {"r²SCAN": 210, "HSE06": 212, "PBEsol": 200}, "elastic_constants_in_r²SCAN_GPa": {"C11": 407, "C12": 137, "C13": 105, "C33": 383, "C44": 123, "C66": 135}, "band_gap_eV": {"r²SCAN": 4.91, "HSE06": 5.62, "PBEsol": 4.11}, "gap_under_pressure_meV_per_GPa": {"r²SCAN": 42.1, "HSE06": 43.7, "PBEsol": 41.2}}, "lowest_form": {"charge": 2, "net_spin_μB": 2, "structure_in_r²SCAN": {"point_group_within_0.04_Å": "m", "in_words": "One Mo lies between the sites, with 1 N at 2.05 Å, 5 N at 2.22 to 2.37 Å, 3 Al at 2.35 to 2.36 Å and 3 Al at 2.59 to 2.69 Å. One Al lies between the sites, with 1 N at 1.79 Å, 3 N at 1.95 to 2.05 Å, 1 Mo at 2.35 Å and 1 Al at 2.54 Å. A site of Al, which in the perfect crystal has 4 neighbours at a mean 1.89 Å, is empty, with 4 N at 1.99 to 2.16 Å from its middle. The largest moments, in μB, are 1.28 on Mo and 0.18 on N.", "nearest_atoms_Å": ["Al 0.52 -0.30 -0.84", "Mo -0.94 0.54 0.81", "N 2.06 -1.20 -0.68", "N -1.21 -1.17 -0.64", "N 0.41 1.64 -0.64", "N 0.43 -0.25 -2.88", "N 0.38 -0.22 2.19", "N -2.69 -0.28 1.89", "N -1.09 2.47 1.89", "Al -2.90 -0.38 -0.10", "Al -1.12 2.71 -0.10", "N -2.63 1.52 -0.54", "Al 2.11 -1.23 -2.58", "Al -1.15 -1.25 2.67", "Al 0.51 1.62 2.67", "Al -2.71 1.57 2.55"]}, "Bader_charges_and_volumes_in_r²SCAN": "Mo +0.77 e and 13.1 Å³; Al +2.47 e and 3.7 Å³; the perfect host's Al +2.50 e and 3.7 Å³; the perfect host's N -2.50 e and 17.1 Å³", "elastic_dipole_eV": {"r²SCAN": [14.3, 18.9, 28.3, -0.4, 0.7, 4.0], "HSE06": [13.5, 18.1, 26.8, -0.4, 0.7, 3.9], "PBEsol": [13.2, 17.4, 25.2, -0.5, 0.9, 3.7]}, "relaxation_volume_Å3": {"r²SCAN": 16.0, "HSE06": 15.1, "PBEsol": 15.2}, "relaxation_volume_with_the_Fermi_level_at_the_conduction_band_Å3": {"r²SCAN": 29.5, "HSE06": 29.1, "PBEsol": 28.4}}, "saddle": {"charge": 2, "net_spin_μB": 2, "structure_in_r²SCAN": {"point_group_within_0.04_Å": "1", "in_words": "One Mo has 2 N at 1.95 to 2.02 Å, 1 N at 2.26 Å, 1 N at 2.43 Å, 1 Al at 2.46 Å and 1 Al at 2.81 Å, and lies 0.40 Å from a site of Al, which in the perfect crystal has 4 neighbours at a mean 1.89 Å. One Al lies between the sites, with 3 N at 1.84 to 1.94 Å, 5 Al at 2.36 to 2.50 Å and 1 Mo at 2.46 Å. The host's other largest moves are N by 0.38 Å, Al by 0.35 Å and Al by 0.32 Å. The largest moments, in μB, are 1.32 on Mo and 0.10 on N.", "nearest_atoms_Å": ["Al 0.75 0.49 -0.84", "Mo -0.75 -0.49 0.84", "N -0.57 1.65 -0.31", "N 1.07 -1.24 -0.26", "N 2.34 1.38 -0.18", "N -0.61 -0.34 2.79", "N -2.31 -1.29 -0.16", "Al -0.75 1.65 -2.25", "Al 1.01 -1.42 -2.24", "Al 0.90 2.52 0.57", "Al 2.59 1.52 -2.17", "Al 2.60 -0.42 0.57", "Al -2.22 -1.28 3.10"]}, "Bader_charges_and_volumes_in_r²SCAN": "Mo +0.94 e and 16.0 Å³; Al +2.46 e and 3.4 Å³", "elastic_dipole_eV": {"r²SCAN": [12.0, 16.7, 33.7, -3.9, -1.4, -3.4], "HSE06": [11.6, 15.8, 32.0, -3.8, -1.2, -3.4], "PBEsol": [10.7, 15.1, 30.8, -3.7, -1.5, -3.4]}, "relaxation_volume_Å3": {"r²SCAN": 16.5, "HSE06": 15.6, "PBEsol": 15.7}, "relaxation_volume_with_the_Fermi_level_at_the_conduction_band_Å3": {"r²SCAN": 30.0, "HSE06": 29.6, "PBEsol": 28.9}}, "hop": {"largest_moves_between_its_ends": "Al by (1.4, 0.7, -0.5) Å and Mo by (-0.1, 1.5, -0.3) Å", "barrier_eV": {"r²SCAN": 2.27, "HSE06": 2.33, "PBEsol": 2.17}, "migration_dipole_eV": {"r²SCAN": [-4.6, 0.1, 5.4, -3.9, -1.4, -3.4], "HSE06": [-4.2, 0.0, 5.1, -3.8, -1.2, -3.4], "PBEsol": [-4.6, -0.3, 5.6, -3.7, -1.5, -3.4]}, "migration_volume_Å3": {"r²SCAN": 0.5, "HSE06": 0.5, "PBEsol": 0.5}, "slopes_of_the_barrier": {"meV_per_%_of_biaxial_strain": {"(0 0 1)": {"r²SCAN": 74, "HSE06": 71, "PBEsol": 83}}, "meV_per_%_of_strain_under_uniaxial_stress": {"[1 0 0]": {"r²SCAN": 57, "HSE06": 52, "PBEsol": 57}, "[1 1 0]": {"r²SCAN": 49, "HSE06": 49, "PBEsol": 53}, "[0 1 0]": {"r²SCAN": -27, "HSE06": -26, "PBEsol": -23}}}, "classical_rates_with_an_assumed_prefactor_of_1e13_per_s": {"at_400_°C": {"log10_of_hops_per_s": {"r²SCAN": -4.0, "HSE06": -4.4, "PBEsol": -3.3}, "factor_at_1_GPa_of_pressure": {"r²SCAN": 0.95, "HSE06": 0.95, "PBEsol": 0.95}, "range_of_the_methods_in_decades": 1.2}, "at_1000_°C": {"log10_of_hops_per_s": {"r²SCAN": 4.0, "HSE06": 3.8, "PBEsol": 4.4}, "factor_at_1_GPa_of_pressure": {"r²SCAN": 0.97, "HSE06": 0.97, "PBEsol": 0.97}, "range_of_the_methods_in_decades": 0.6}}}, "agreement_of_the_methods": "Each of the defect's volumes and slopes has 3 methods. Of the 8 that aren't close to zero, they agree on every sign, and their range is a median 7% of the largest size.", "series_in_r²SCAN": {"hydrostatic_pressure": {"volume_change_%": [-1.5, 0.0, 1.5], "pressure_GPa": [3.24, 0.0, -3.05], "lowest_form": {"mean_distance_from_Mo_to_its_5_nearest_N_Å": [2.193, 2.203, 2.212]}, "saddle": {"mean_distance_from_Mo_to_its_2_nearest_N_Å": [1.979, 1.985, 1.99]}, "barrier_eV": [2.272, 2.266, 2.254]}, "biaxial_strain_on_(0 0 1)": {"strain_%": [-2.0, -1.0, 0.0, 1.0, 2.0], "stress_GPa": [-10.58, -5.08, 0.0, 4.68, 8.97], "volume_change_per_unit_strain": 1.45, "lowest_form": {"mean_distance_from_Mo_to_its_5_nearest_N_Å": [2.187, 2.195, 2.203, 2.211, 2.22]}, "saddle": {"mean_distance_from_Mo_to_its_2_nearest_N_Å": [1.971, 1.978, 1.985, 1.991, 1.997]}, "barrier_eV": [2.118, 2.191, 2.266, 2.338, 2.405]}, "uniaxial_stress_along_[1 0 0]_unless_another_is_named": {"strain_%": [-1.0, 0.0, 1.0], "stress_GPa": [-3.56, 0.0, 3.39], "volume_change_per_unit_strain": 0.52, "lowest_form": {"direction": ["[1 0 0]", null, "[1 1 0]"], "mean_distance_from_Mo_to_its_5_nearest_N_Å": [2.201, 2.203, 2.209]}, "saddle": {"direction": ["[1 0 0]", null, "[0 1 0]"], "mean_distance_from_Mo_to_its_2_nearest_N_Å": [1.981, 1.985, 1.985]}, "barrier_eV": [2.235, 2.266, 2.293]}}, "run_times": ["r²SCAN relaxation and search for lower states of the perfect supercell, in the DFT code (160 atoms): 79 s on 8 vCPUs (AMD EPYC).", "r²SCAN relaxation and search for lower states, in the DFT code (161 atoms): 202 s on 8 vCPUs (AMD EPYC).", "r²SCAN relaxations and searches for lower states under strain of the perfect supercell, in the DFT code, 5 runs (160 atoms): 119 to 241 s each on 8 vCPUs (AMD EPYC).", "r²SCAN relaxations and searches for lower states under strain, in the DFT code (161 atoms): 856 s on 8 vCPUs (AMD EPYC).", "r²SCAN saddle search and search for lower states, in the DFT code (161 atoms): 2,156 s on 8 vCPUs (AMD EPYC).", "r²SCAN saddle searches and searches for lower states under strain, in the DFT code (161 atoms): 8,117 s on 8 vCPUs (AMD EPYC).", "HSE06 relaxation and search for lower states of the perfect supercell, in the DFT code (160 atoms): 27 s on one H200.", "HSE06 relaxation and search for lower states, in the DFT code (161 atoms): 23 s on one H200.", "HSE06 saddle search and search for lower states, in the DFT code (161 atoms): 218 s on one H200.", "PBEsol relaxation and search for lower states of the perfect supercell, in the DFT code (160 atoms): 36 s on 8 vCPUs (AMD EPYC).", "PBEsol relaxation and search for lower states, in the DFT code (161 atoms): 137 s on 8 vCPUs (Intel Xeon).", "PBEsol saddle search and search for lower states, in the DFT code (161 atoms): 659 s on 8 vCPUs (AMD EPYC)."]}